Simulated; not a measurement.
{"formula": "Ca3Rh2Bi4", "space_group": "C2/m", "property": "orbital make-up of the electronic states", "method": {"name": "r²SCAN+rVV10, with Löwdin's projections of the states", "program": "our DFT code", "known_error": "In our tests on 61 crystals, our DFT code and VASP agreed within 0.05 eV on a centre and 1 point on a share nine times in ten, but another choice of orbitals often changes a share by 10 to 60% of itself, and typically moves a centre by 0.1 eV, or by 0.3 for an early metal's d and 0.7 for a metal's p."}, "notes": ["Our DFT code projects the states on free atoms' orbitals, made orthogonal by Löwdin's method, and our own script averages over energy, so counts and shares are approximate.", "A shell's centre is the mean energy of the middle 80% of its filled states, over all its element's atoms, and its marks are the means around their 10% and 90% points. Its count includes its share of the bonds, so a formally empty shell has one too.", "Energies are from the Fermi level, and states are counted down to −12 eV, or −17 for Bi 6s and Bi 6p. A shell may have gaps between its marks, so its centre is a mean and needn't be a level. Weight in a distant band can pull a mark far out, and the centre too.", "Densities of states are of both spins, and are converged to about 5%, except beside narrow peaks and in dips. Those at the Fermi level are averaged over about 0.1 eV, so beside a steep edge they take in its tail.", "The rest of the states lies in shells that aren't named, such as most elements' outer s, or in no orbital, as between the atoms. Most metals' empty p shells aren't projected on, so their neighbours' counts and shares take in part of that weight.", "The empty d shell of Ca is projected on for the shares, and not for the counts.", "The d shell of Ca is wide enough to take in part of the neighbours' states, so its weight at the Fermi level can be too high.", "These states are calculated without spin–orbit coupling, which would split Bi 6p."], "structure": {"cell": {"a": 11.477, "b": 4.711, "c": 9.125, "beta": 105.83}, "sites": [["Ca", "2a", 0, 0, 0], ["Ca", "4i", 0.3713, 0, 0.3092], ["Rh", "4i", 0.2991, 0, 0.6007], ["Bi", "4i", 0.087, 0, 0.3801], ["Bi", "4i", 0.2994, 0, 0.9039]], "relaxed_in": "r²SCAN+rVV10", "starting_structure": "a calculated one from the Alexandria database"}, "values": {"filled_shells": {"Rh 4d": {"electrons_per_atom": 8.6, "centre_eV": -2.27, "lower_mark_eV": -4.0, "upper_mark_eV": -0.8}, "Bi 6s": {"electrons_per_atom": 1.8, "centre_eV": -11.26, "lower_mark_eV": -12.1, "upper_mark_eV": -7.5}, "Bi 6p": {"electrons_per_atom": 3.9, "centre_eV": -2.93, "lower_mark_eV": -4.7, "upper_mark_eV": -0.7}}, "states_at_the_fermi_level_per_eV_per_atom": 0.43, "mean_states_per_eV_per_atom_in_ranges_from_the_fermi_level": {"−1.5 to 0 eV": 0.66, "−0.3 to 0 eV": 0.44, "0 to 0.3 eV": 0.48, "0 to 1.5 eV": 0.45}, "shares_at_the_fermi_level_percent": {"Bi 6p": 39, "Rh 4d": 33, "Ca 3d": 16, "Bi 6s": 3, "the rest": 8}, "states_at_the_fermi_level_per_eV_per_atom_of_its_element": {"Ca 3d": 0.21, "Rh 4d": 0.64, "Bi 6s": 0.033, "Bi 6p": 0.38}}, "ground_state": {"method": "r²SCAN+rVV10", "program": "our DFT code", "energy_above_hull_meV_per_atom": 72, "magnetic_order": "none"}, "notes_on_the_results": {"notes": ["Within 1.5 eV of the Fermi level the density of states, per eV and atom and averaged over about 0.1 eV, is highest (0.97) at the lower end of that range. Within 1.5 eV of the Fermi level it is lowest (0.31) at +1.45 eV."]}, "run_times": {"this_property": ["Our DFT code, r²SCAN+rVV10 single point with density of states, 2 runs (9 atoms, 256 k-points, 1,800-point k-mesh for the density of states): 46 to 57 s each on 16 vCPUs (AMD EPYC).", "Of these, the runs added for the analysis of the shells (methods run: r²SCAN+rVV10) used 15 vCPU-minutes.", "Of these, the runs added for the analysis of the Fermi level (methods run: r²SCAN+rVV10) used 12 vCPU-minutes.", "A calculation may also rest on runs that weren't added for it."]}}